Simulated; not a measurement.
{"formula": "Bi2S3", "space_group": "Pnma", "property": "the gap's shift by zero-point motion and by warming, and its slope", "method": {"name": "the gap with temperature, starting from the crystal as relaxed in r²SCAN+rVV10", "program": "VASP 6.6.1; our DFT code; the learned potential PET-OMAD", "settings": {"functional": "r2SCAN"}, "run_in": "r²SCAN", "in_general": "Second-order perturbation theory (Allen, Heine and Cardona, non-adiabatic) shifts the ground state's band edges by PBEsol's or r²SCAN's harmonic phonons, corrected for long polar waves. Thermal expansion comes from a learned potential, which relaxes the crystal itself, and its effect from the ground state's method. Anharmonicity, spin–orbit coupling and excitons are omitted. PBE's zero-point shifts mostly lie within 25% of measured ones (Miglio and others, 2020), and slopes are usually too gentle. A run that names no functional takes r²SCAN where the tool allows that for the crystal, and otherwise PBEsol. In our tests on 15 crystals, r²SCAN's zero-point shifts were 40% over measured ones at the median. PBEsol's shifts are ABINIT's or Quantum ESPRESSO 7.5's, with our own pseudopotentials. r²SCAN's are VASP's, from displaced supercells. Our scripts join the sums and work out α, the expansion, supercells' force constants and, outside ABINIT, the longest waves."}, "caution": "Some of these results are doubtful; see the notes after them.", "structure": {"cell": {"a": 11.361, "b": 3.987, "c": 11.076}, "sites": [["Bi", "4c", 0.0132, 0.25, 0.1742], ["Bi", "4c", 0.3393, 0.25, 0.9672], ["S", "4c", 0.0491, 0.25, 0.6286], ["S", "4c", 0.2141, 0.25, 0.3067], ["S", "4c", 0.3784, 0.25, 0.5573]], "relaxed_in": "r²SCAN+rVV10", "starting_structure": "a measured one from the Crystallography Open Database"}, "values": {"zero-point_shift_of_the_gap_with_r²SCAN's_phonons_in_meV": null, "shift_of_the_gap_at_300_K_from_the_static_crystal's_with_r²SCAN's_phonons_in_meV": null, "change_of_the_gap_with_temperature_near_300_K_with_r²SCAN's_phonons_in_meV/K": null, "change_of_the_gap_with_temperature_near_300_K_at_a_fixed_lattice_with_r²SCAN's_phonons_in_meV/K": null, "zero-point_shift_of_the_gap_at_a_fixed_lattice_with_r²SCAN's_phonons_in_meV": null, "shift_of_the_gap_at_300_K_at_a_fixed_lattice_with_r²SCAN's_phonons_in_meV": null, "band_gap_at_300_K_with_r²SCAN's_phonons_in_eV": null, "Fröhlich_coupling_α_of_the_more_strongly_coupled_carrier_with_r²SCAN's_phonons": null}, "notes_on_the_results": {"notes": ["The gap with temperature, by the non-adiabatic theory of Allen, Heine and Cardona in VASP, with r²SCAN's electrons and harmonic phonons in the ground state's own cell: not settled. In r²SCAN a phonon branch is imaginary or nearly so between the wave vectors that were calculated. Either the crystal is close to a distortion or the interpolation fails, and harmonic averages can't be trusted. What was calculated follows, but may be far off, and counts as no value. Between the ground state's band edges this calculation has a gap of 1.65 eV.", "At a fixed lattice, zero-point motion moves the valence edge (at a point near k = (0.33, 0, 0)) by +61 meV and the conduction edge (at Γ) by −43, and so the gap by −105. At 300 K these are +128, −84 and −212 meV.", "For comparison, the long-range field of polar phonons alone would bind a hole by 53 meV (α = 1.9, with ⟨√m⟩² = 1.6 electron masses), and an electron by 37 meV (α = 1.3, with ⟨√m⟩² = 0.79 electron masses). That is Fröhlich's αħω, with ε∞ = 11.9, ε₀ = 65.8 and a mean polar phonon of 27 meV. The Born charges and ε∞ are by perturbation theory in our DFT code, with r²SCAN.", "The phonons' mean energy is 19 meV. The atoms' root mean square displacements along one axis at 0 and 300 K are, in pm: S 5.5 and 12.3; Bi 3.9 and 13.6.", "The thermal expansion is left out, since in the learned potential PET-OMAD, which relaxes the structure in place of DFT, some modes change so steeply with strain that the approximation fails by 300 K, as it does near a soft mode or in a very anharmonic crystal. Taken at face value it gives a mean linear coefficient of 17.0 × 10⁻⁶/K.", "Without the expansion there are no totals. At a fixed lattice, the gap changes by −0.496 meV/K near 300 K. None of these shifts is settled.", "The phonons were calculated in one supercell, of 60 atoms and with one wave vector for its electrons, and interpolated to a mesh of 8×18×8, with a correction for longer polar waves. Halving that mesh moves the shifts at 0 and 300 K by 11 and 5 meV, and the slope by 0.08 meV/K. The sum's broadening, of 20 meV, makes the polar phonons' part of the slope a tenth or two too steep. Some phonons come out imaginary or next to zero from the interpolation, and the imaginary ones are left out. Spin–orbit coupling is left out, which with Bi can change an edge and its shift.", "A second run, in a wider supercell, could outlast the 20 hours that a run is given here."]}, "run_times": {"this_calculation": ["Our DFT code, r²SCAN single point (20 atoms, 32 k-points): 19 s on 4 vCPUs (Intel Xeon).", "Our DFT code, r²SCAN DFPT permittivity and Born charges with their ground state (20 atoms, 32 k-points, 160-point k-mesh for the field's response in a reduced basis): 20 min on 16 vCPUs (Intel Xeon).", "The learned potential PET-OMAD, relaxation, and quasi-harmonic phonons in supercells (20-atom unit cell): 4.0 min on 4 vCPUs (AMD EPYC).", "Our DFT code, r²SCAN+rVV10 single point with band energies, 3 runs (20 atoms, 20 k-points, bands at 7 k-points): 15 to 16 s each on 4 vCPUs (AMD EPYC), summing to 47 s.", "Our DFT code, r²SCAN+rVV10 single point with band energies (20 atoms, 20 k-points, bands at 15 k-points): 12 s on 16 vCPUs (Intel Xeon)."]}}